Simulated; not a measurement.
{"formula": "NdScO3", "space_group": "Pnma", "property": "the elastic constants, and the bulk, shear and Young's moduli, in a hybrid", "method": {"name": "small strains in a hybrid, starting from the crystal as relaxed in r²SCAN0", "program": "dft", "run_in": "r²SCAN0", "as_run": ["The DFT code strained the relaxed crystal in r²SCAN0. Its stresses are corrected for a coarse k-mesh by runs of r²SCAN."], "in_general": "The crystal is strained slightly along each independent direction, in the hybrid that relaxed it and its own magnetic order. Each cell's atoms are relaxed on a coarse k-mesh, and r²SCAN's change of stress on a fine one corrects for that, except in a magnetic or correlated insulator, or where a strain nearly closes r²SCAN's gap. The moduli are Hill's means at 0 K. The DFT code relaxes the crystal and each strained cell's atoms, and gives the stresses. Our own scripts combine them and fit the constants.", "caveats": ["Our PAW files hold the 4f electrons of Nd in the core, as those of a trivalent ion, so its 4f moments and levels are left out unless a method treats that shell by name."]}, "notes": ["The DFT code strained the relaxed crystal in r²SCAN0. Its stresses are corrected for a coarse k-mesh by runs of r²SCAN."], "structure": {"cell": {"a": 5.774, "b": 7.984, "c": 5.559}, "sites": [["Nd", "4c", 0.0558, 0.25, 0.4847], ["Sc", "4a", 0, 0, 0], ["O", "4c", 0.4602, 0.25, 0.6073], ["O", "8d", 0.2004, 0.5568, 0.6992]], "relaxed_in": "r²SCAN0", "starting_structure": "a measured one from the Crystallography Open Database"}, "values": {"bulk_modulus_in_GPa": 183, "shear_modulus_in_GPa": 94, "Young's_modulus_in_GPa": 242}, "notes_on_the_results": {"notes": ["Elastic constants in GPa (atoms relaxed under strains of about 1%, x along a and y in the plane of a and b): C₁₁ = 304, C₁₂ = 121, C₁₃ = 136, C₂₂ = 281, C₂₃ = 121, C₃₃ = 311, C₄₄ = 96.0, C₅₅ = 91.8, C₆₆ = 114.", "A polycrystal, by Hill's mean: bulk modulus 183 GPa, shear modulus 94.4 GPa, Young's modulus 242 GPa, Poisson's ratio 0.28.", "Held at the hybrid's lattice and not its own, and with its atoms relaxed, r²SCAN gives a bulk modulus of 184 GPa and a shear modulus of 90.4 GPa."]}, "run_times": {"this_calculation": ["r²SCAN relaxation in a fixed cell for the elastic constants, 7 runs (20 atoms, 72 k-points): from 18 s to 39 s (both of those: 5 steps) on 16 vCPUs, summing to 3.0 min.", "r²SCAN0 relaxation in a fixed cell for the elastic constants, 6 runs (20 atoms, 18 k-points): from 2.7 min (4 steps) to 4.8 min (5 steps) on 16 vCPUs, summing to 21 min.", "r²SCAN single point for the elastic constants, 12 runs (20 atoms): from 6 s (18 k-points) to 16 s (72 k-points) on 4 vCPUs, summing to 2.0 min.", "Together these used 6.5 vCPU-hours."]}}